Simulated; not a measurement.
{"formula": "GaBr", "space_group": "C2/m", "property": "one free layer's structure and bands, and the energy to peel it off the crystal", "method": {"name": "r²SCAN+rVV10, with HSE06 for the gap that is marked so", "program": "dft", "known_error": "In our tests its exfoliation energies lay within the wide scatter of measurements for three crystals and 35% under the one measurement for a fourth, the gaps of 11 monolayers were on average a fifth narrower than tunnelling spectra give on a substrate (which itself narrows them), and the ionisation energies of three dichalcogenides were within 0.15 eV of the usual values on a substrate, so that with the narrow gaps their affinities came out 0.4 to 0.6 eV too large, while wide-gap BN's ionisation energy was 1.5 eV too small. Those tests were all without HSE06."}, "notes": ["Here k is in the reciprocal vectors of the layer's cell.", "The layer's values leave out spin–orbit coupling.", "The shortest contact between the crystal's layers is Br–Br.", "The layer was relaxed with about 14 Å of vacuum between its images, keeping its symmetry, and wasn't tested for distortions or unstable vibrations. Its cell is converged to about 0.3% by its stress, with any steps made between relaxations in fixed cells.", "The space group and the ground state are the bulk crystal's, as are the sizes of the errors in the later notes, though their warnings about the method hold for the layer too."], "caution": "Some of these results are doubtful; see the notes after them.", "values": {"exfoliation_energy_meV_per_Å2": 9.7, "exfoliation_energy_meV_per_atom": 49, "layer_band_gap_eV": 0.99, "layer_gap_is_direct": true, "layer_valence_top_at": "k = (0, 0.5)", "layer_conduction_bottom_at": "k = (0, 0.5)", "layer_band_gap_hse06_eV": 1.46, "layer_ionisation_energy_eV": 4.82, "layer_electron_affinity_eV": 3.83, "layer_magnetic_order": "none", "layer_thickness_between_outermost_nuclei_Å": 3.75, "layer_strain_when_freed_percent": {"least": -2.0, "greatest": 0.1}, "layer_spacing_in_the_crystal_Å": 6.22, "shortest_contact_between_layers_Å": 3.66}, "structure": {"free_layer": {"layer_group_in_its_standard_setting": "cmmm", "cell": {"a": 4.595, "b": 4.87, "gamma": 118.15}, "columns": ["element", "x", "y", "height_Å"], "atoms": [["Ga", 0.2019, 0.4039, 0.0], ["Ga", 0.7981, 0.5961, 0.0], ["Br", 0.0, 0.0, -1.875], ["Br", 0.0, 0.0, 1.875]], "relaxed_in": "r²SCAN+rVV10"}, "bulk_crystal": {"cell": {"a": 8.763, "b": 4.589, "c": 6.761, "beta": 112.96}, "sites": [["Ga", "4i", 0.2016, 0, -0.0004], ["Br", "4i", 0.0893, 0, 0.296]], "relaxed_in": "r²SCAN+rVV10", "starting_structure": "a calculated one from the Open Quantum Materials Database"}}, "ground_state": {"method": "r²SCAN+rVV10", "program": "dft", "energy_above_hull_meV_per_atom": 29, "magnetic_order": "none"}, "notes_on_the_results": {"notes": ["Where the edges lie is less sure than the gap, since other valleys may come close.", "In HSE06, by the DFT code, at the same positions and without spin–orbit coupling, the layer's gap is 1.46 eV, direct or nearly so. The crystal's gap in HSE06 is 1.17 eV.", "The remaining notes are on the crystal's structure and ground state.", "At its size, the gap in r²SCAN+rVV10 is typically 20 to 40% too narrow, by our tests, and can be under half the real one."]}, "run_times": {"this_property": ["r²SCAN+rVV10 single point, 5 runs (4 atoms): from 7 s (25 k-points, cell with vacuum) to 10 s (294 k-points) on 4 vCPUs (Intel Xeon), summing to 44 s.", "r²SCAN+rVV10 relaxation in a fixed cell, 4 runs (4 atoms, 49 k-points, cell with vacuum): from 11 s (3 steps) to 17 s (4 steps) on 4 vCPUs (Intel Xeon), summing to 53 s.", "r²SCAN+rVV10 single point with band energies, 2 runs (4 atoms, 25 k-points, cell with vacuum): 8 s (bands at 8 k-points) and 12 s (bands at 47 k-points) on 4 vCPUs (Intel Xeon).", "HSE06 single point with band energies, 2 runs (4 atoms): 9 s (135 k-points, bands at 7 k-points) and 12 s (60 k-points, bands at 2 k-points) on 16 vCPUs (Intel Xeon).", "Together these used 13 vCPU-minutes."]}}